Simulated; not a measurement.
{"formula": "Ce3Ag4Ge4", "space_group": "Immm", "property": "Bader charges", "method": {"name": "r²SCAN, with Bader's analysis of the density", "program": "our DFT code", "known_error": "In our tests on over 100 crystals, our DFT code's and VASP's mean charges of an element differed by 0.01 e in the median, and by about 0.3 e at most, in perchlorates, where our DFT code's match a calculation with all the electrons."}, "notes": ["Sites are numbered by element in the order of the structure's list, and are given only where an element's atoms differ by 0.05 e or more.", "A Bader charge is not an oxidation state: in a salt it's usually smaller, and in an alloy it also counts how the atoms share the space.", "Our own script averages the atoms' charges, and gives any maximum of the density on a bond between two like atoms of a non-metal or metalloid to those atoms.", "The remaining notes are on the crystal's structure and ground state.", "r²SCAN leaves the 4f electron of trivalent Ce at the Fermi level, which can make an insulator a metal. A partly filled 4f shell has several states in r²SCAN, and a calculation can end in one that is up to 0.1 eV per atom above the lowest.", "r²SCAN can give a metal moments that are too large, or that the real one lacks, and can choose the wrong order."], "caution": "Some of these results are doubtful; see the notes after them.", "values": {"mean_charges_e": null}, "structure": {"cell": {"a": 4.482, "b": 7.152, "c": 14.836}, "sites": [["Ce", "2a", 0, 0, 0], ["Ce", "4j", 0.5, 0, 0.3698], ["Ag", "8l", 0, 0.3065, 0.3332], ["Ge", "4h", 0, 0.1785, 0.5], ["Ge", "4i", 0, 0, 0.2166]], "relaxed_in": "r²SCAN", "starting_structure": "a calculated one from the Materials Project"}, "ground_state": {"method": "r²SCAN", "program": "our DFT code", "energy_above_hull_meV_per_atom": 0, "magnetic_order": "antiferromagnetic", "kind_of_order_is_decided_in_this_method": false}, "notes_on_the_results": {"notes": ["A run for this analysis departs from the ground state's: a moment differs by 2.09 μB. So one of the two isn't converged, or they are in different states. For that reason its figures, which follow, don't count as the crystal's values.", "Bader charges, in e, as each element's mean: Ce +1.50, Ag −0.34 and Ge −0.78.", "Where an element's atoms differ, their charges by site are: Ge1 −0.96 and Ge2 −0.61.", "The atoms' regions have mean volumes, in Å³, of: Ce 21.8, Ag 20.2 and Ge 22.9.", "The remaining notes are on the crystal's structure and ground state.", "One compound that might be among its lowest competing phases, Ce₁₁Ag₁₂Ge₁₆ (structure by analogy, space group Immm, with 39 atoms in its primitive cell), went uncalculated, so the energy above the hull may be too low.", "The magnetic order is undecided, since the lowest states are too close to rank with confidence."]}, "run_times": {"this_property": ["Our DFT code, r²SCAN single point with Bader charges, with its SCF unconverged (22 atoms, 216 k-points, spin-polarised): 11 min on 16 vCPUs (AMD EPYC).", "Our DFT code, r²SCAN single point with Bader charges (22 atoms, 216 k-points, spin-polarised): 1.7 h on 32 vCPUs (AMD EPYC).", "Together these used 57 vCPU-hours."]}}